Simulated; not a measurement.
{"formula": "Ca2InGa", "space_group": "Fm-3m", "property": "optical response and colour of a metal", "method": {"name": "r²SCAN", "program": "dft", "known_error": "In our tests on 21 metals, its reflectance near 633 nm missed the measured one by 4 percentage points in the median, but by 19 to 28 in copper, TiN and AuAl₂, and in an earlier test by 38 in VN."}, "notes": ["The spectrum is that of independent particles, without local fields or spin–orbit coupling. The free electrons' damping isn't calculated, but taken as 0.1 eV. The transitions between bands are smeared by 0.1 eV, and their lifetimes, which would smooth peaks and dips, are left out.", "A reflectance is a flat surface's at normal incidence, and the colour is that of its mirror reflection in daylight. They and ε are means over polarisations. The film is free-standing and has that mean ε, and the sunlight is AM1.5G. The sphere is far smaller than the wavelength, and a value for a range is a mean over photon energy. The dip is the lowest clear local minimum from 390 to 750 nm, and its place is only rough.", "The lowest plasmon is taken as the first energy at which ε₁ rises through zero with an ε₂ under 2, or under 5 if that zero is sharp. The strongest peak of energy loss can lie far higher. Over 8 eV ε₁ often grazes zero, so the plasmon can be many eV wide, and another zero could have counted. Its energy hasn't been tested against measurement."], "values": {"unscreened_plasma_energy_of_free_electrons_eV": 6.37, "lowest_plasmon_eV": 11.19, "interband_onset_eV": null, "reflectance_percent": {"450 nm": 55, "550 nm": 62, "633 nm": 72, "650 nm": 72}, "permittivity_at_633_nm": {"ε1": -13, "ε2": 11}, "dip_in_reflectance": {"wavelength_nm": 490, "reflectance_percent": 46}, "interband_ε2": {"0.5 eV": 6.8, "0.75 eV": 9.2, "1 eV": 13, "1.25 eV": 19, "1.5 eV": 18, "2 eV": 9.3, "3 eV": 8.6, "5 eV": 4.8}, "plasmonic_quality_−ε1/ε2_at_633_nm": 1.2, "colour_CIELAB": {"L*": 83, "a*": 9, "b*": 8, "C*": 12}, "sunlight_absorbed_by_an_opaque_piece_percent": 31, "daylight_through_a_10_nm_film_percent": 42, "absorption_of_a_small_sphere_in_water_um2_per_um3": {"400 to 700 nm": 25, "700 to 1350 nm": 5.6}, "mean_interband_ε2_from_800_to_2500_nm": 13}, "structure": {"cell": {"a": 7.502}, "sites": [["Ca", "8c", 0.25, 0.25, 0.25], ["In", "4a", 0, 0, 0], ["Ga", "4b", 0.5, 0.5, 0.5]], "relaxed_in": "r²SCAN", "starting_structure": "a calculated one from the Alexandria database"}, "ground_state": {"method": "r²SCAN", "program": "dft", "energy_above_hull_meV_per_atom": 50, "magnetic_order": "none"}, "notes_on_the_results": {"notes": ["With the transitions between bands, the lowest plasmon lies at 11.19 eV, where the mean ε₁ rises through zero and ε₂, with the free electrons' part, is 0.31.", "Up to 8 eV, the mean ε₂ of the transitions between bands has local peaks of 20 at 1.4 eV, 11 at 2.7 eV and 5.6 at 5.2 eV. It is already over 1 at 0.3 eV, the lowest energy that is looked at, so no onset is given. A clear window, in which it stays under 1 just above the plasmon, is looked for only where the plasmon lies under 5 eV.", "Between 0.5 and 5 eV, a small sphere of it in water absorbs with its most prominent peak at 4.28 eV, where its cross-section for each volume is 102 μm² per μm³ and ε is −2.2 + 4.0i. The sphere's plasmon needs ε₁ near −3.5 and a small ε₂."]}, "run_times": {"this_property": ["r²SCAN single point with independent-particle optics (4 atoms, 8×8×8 k-mesh, 64 bands, k·p interpolation between the k-points): 26 s on 4 vCPUs (Intel Xeon)."]}}